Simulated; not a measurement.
{"formula": "NdCuOTe", "space_group": "P4/nmm", "property": "Seebeck coefficient against doping and temperature", "of": {"carriers": "electrons"}, "method": {"name": "Boltzmann equation at a constant relaxation time, on r²SCAN's bands with spin–orbit coupling", "program": "VASP 6.6.1 and BoltzTraP2 26.3.1", "known_error": "In our only tests with gaps over 1 eV in r²SCAN, on three oxides and TiCoSb, whose gaps reach 2.2 eV, it fell short of all 14 measured coefficients, typically by a third."}, "notes": ["The bands are VASP's, with its own PAW files, since our DFT code can't give spin–orbit coupling with the PAW files that we made to hold 4f in the core. So their gap without the coupling can differ from the ground state's.", "BoltzTraP2 interpolated the bands from 270 k-points that symmetry leaves distinct, and misses further points near the edges by about 1 meV.", "Each mass is that of one parabolic band with as many electrons and the same conductivity or Seebeck coefficient.", "The values without an axis are for grains of all orientations side by side.", "While one sign of carrier conducts, the coefficient depends on how the relaxation time changes with energy, and not on its length. The second set of values has scattering in proportion to the density of states, which in doped crystals missed measurements by more, nearly always falling short, and sometimes had the wrong sign.", "Doping only moves the Fermi level in the static crystal's bands, which is crude at 10²¹ per cm³. Phonon drag and polarons are left out, and whether the crystal can be so doped or so heated isn't calculated.", "The remaining notes are on the crystal's structure and ground state.", "Nd is calculated as trivalent, with its 4f electrons held in the core, so their moment and levels are left out. Its PAW file is pslibrary's, regenerated with an added f projector that was set by agreement with VASP.", "r²SCAN puts Cu's and Ag's filled d levels too high, so such a compound's gap is typically 0.6 to 1.1 eV too narrow, and can close.", "With spin–orbit coupling a gap in r²SCAN is usually too narrow, so it needn't be nearer the real one than the gap without.", "The ground state's values with spin–orbit coupling are our DFT code's without it, plus the changes that VASP finds in r²SCAN, since our DFT code can't add it with our PAW files that hold 4f electrons in the core."], "caution": "Some of these results are doubtful; see the notes after them.", "values": {"net_doping_per_cm3": [1e+18, 1e+19, 1e+20, 1e+21], "seebeck_coefficient_microvolt_per_K": {"300 K": [-627, -429, -233, -77], "600 K": [-707, -509, -312, -130], "900 K": [-752, -555, -358, -168]}, "seebeck_coefficient_with_scattering_by_density_of_states_microvolt_per_K": {"300 K": [-605, -407, -210, -51], "600 K": [-671, -473, -275, -97], "900 K": [-708, -515, -318, -130]}, "seebeck_coefficient_by_axis_microvolt_per_K": {"a": {"300 K": [-624, -426, -230, -75], "600 K": [-708, -510, -314, -138], "900 K": [-763, -568, -371, -187]}, "c": {"300 K": [-631, -432, -236, -78], "600 K": [-706, -508, -310, -122], "900 K": [-742, -544, -345, -149]}}, "conductivity_over_relaxation_time_1e18_per_ohm_m_s": {"300 K": [0.028, 0.28, 2.8, 28], "600 K": [0.028, 0.28, 2.8, 27], "900 K": [0.027, 0.27, 2.7, 26]}, "conductivity_over_relaxation_time_by_axis_1e18_per_ohm_m_s": {"a": {"300 K": [0.02, 0.2, 2.0, 19], "600 K": [0.019, 0.19, 1.9, 19], "900 K": [0.02, 0.2, 2.0, 20]}, "c": {"300 K": [0.043, 0.43, 4.4, 46], "600 K": [0.044, 0.44, 4.4, 44], "900 K": [0.042, 0.42, 4.2, 40]}}, "undoped_seebeck_coefficient_microvolt_per_K": {"900 K": 38}, "undoped_seebeck_coefficient_with_scattering_by_density_of_states_microvolt_per_K": {"900 K": 561}, "undoped_seebeck_coefficient_by_axis_microvolt_per_K": {"a": {"900 K": 360}, "c": {"900 K": -874}}, "undoped_conductivity_over_relaxation_time_1e18_per_ohm_m_s": {"900 K": 0.0013}, "undoped_conductivity_over_relaxation_time_by_axis_1e18_per_ohm_m_s": {"a": {"900 K": 0.0015}, "c": {"900 K": 0.001}}, "undoped_carriers_of_each_sign_per_cm3": {"900 K": 2.3e+16}, "fermi_level_above_the_conduction_band_bottom_eV": {"300 K": [-0.13, -0.07, 0.0, 0.12], "600 K": [-0.31, -0.19, -0.06, 0.11], "900 K": [-0.5, -0.32, -0.14, 0.08]}, "conductivity_mass_in_electron_masses": {"300 K": [1.0, 1.0, 1.0, 1.0], "600 K": [1.0, 1.0, 1.0, 1.0], "900 K": [1.0, 1.0, 1.0, 1.1]}, "seebeck_mass_in_electron_masses": {"300 K": [2.8, 2.8, 2.7, 2.7], "600 K": [2.6, 2.6, 2.6, 2.5], "900 K": [2.5, 2.5, 2.5, 2.4]}, "highest_power_factor_over_relaxation_time_1e10_W_per_m_K2_s": {"300 K": 18, "600 K": 47, "900 K": 74}, "doping_at_that_power_factor_per_cm3": {"300 K": 3e+20, "600 K": 8e+20, "900 K": 1e+21}, "seebeck_coefficient_at_that_power_factor_microvolt_per_K": {"300 K": -142, "600 K": -149, "900 K": -168}, "gap_of_these_bands_eV": 1.46}, "structure": {"origin_choice": 2, "cell": {"a": 4.111, "c": 9.396}, "sites": [["Nd", "2c", 0.25, 0.25, 0.3771], ["Cu", "2a", 0.75, 0.25, 0], ["O", "2b", 0.75, 0.25, 0.5], ["Te", "2c", 0.25, 0.25, 0.8223]], "relaxed_in": "r²SCAN", "starting_structure": "a calculated one from the Materials Project"}, "ground_state": {"method": "r²SCAN", "program": "our DFT code", "energy_above_hull_meV_per_atom": 23, "magnetic_order_without_4f_moments": "none"}, "notes_on_the_results": {"notes": ["The bands have a gap of 1.46 eV, against a gap of 1.68 eV without spin–orbit coupling. The 4f electrons of Nd are held in the core. That leaves out their moments, which would scatter the carriers, and their levels, which may lie in the gap and trap them.", "Within 0.3 eV of their bottom, the conduction bands have minima at a point near k = (0.41, 0.4, 0) (one valley) and at a point near k = (0.47, 0.36, 0) (one valley, 0.10 eV higher). Here k is in the reciprocal axes of the conventional cell. Valleys with a barrier of under 15 meV between them count as one.", "The undoped values hang on the gap, and the coefficient above all on the assumption that electrons and holes have the same relaxation time. At 900 K they hold only for a perfect crystal, since a real one's defects can outnumber so few carriers. At 300 and 600 K the gap is too wide for the sums to give them.", "The highest power factor is sought among the dopings of 10¹⁷ to 10²¹ per cm³ that give the coefficient the carriers' own sign, and leave the Fermi level within 0.5 eV of the gap. At 900 K it is still rising at one of those limits.", "The remaining notes are on the crystal's structure and ground state.", "The ground state's band edges weren't searched for again with spin–orbit coupling, so its gap with that may be too wide."]}, "run_times": {"this_property": ["VASP, r²SCAN single point, 2 runs (8 atoms): 43 s (32 k-points, light settings) and 1.9 min (128 k-points) on 4 vCPUs (AMD EPYC).", "VASP, r²SCAN single point with band energies (8 atoms, 64 k-points, bands at 123 k-points): 6.7 min on 4 vCPUs (AMD EPYC).", "VASP, r²SCAN+SOC single point with band energies, 3 runs (8 atoms, 64 k-points): from 9.3 min (bands at 40 k-points) to 18 min (bands at 119 k-points) on 16 vCPUs (AMD EPYC), summing to 44 min.", "BoltzTraP2, band interpolation and Boltzmann transport (8 atoms, 8 bands, 270 irreducible k-points): 5 s on 4 vCPUs (AMD EPYC).", "BoltzTraP2, band interpolation and search for valleys (8 atoms, 8 bands, 270 irreducible k-points): 3 s on 4 vCPUs (AMD EPYC).", "Together these used 12 vCPU-hours."]}}